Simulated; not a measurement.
{"formula": "CaSc4Au5", "space_group": "P4/mmm", "property": "orbital make-up of the electronic states", "method": {"name": "r²SCAN, with Löwdin's projections of the states", "program": "our DFT code", "known_error": "In our tests on 61 crystals, our DFT code and VASP agreed within 0.05 eV on a centre and 1 point on a share nine times in ten, but another choice of orbitals often changes a share by 10 to 60% of itself, and typically moves a centre by 0.1 eV, or by 0.3 for an early metal's d and 0.7 for a metal's p."}, "notes": ["Our DFT code projects the states on free atoms' orbitals, made orthogonal by Löwdin's method, and our own script averages over energy, so counts and shares are approximate.", "A shell's centre is the mean energy of the middle 80% of its filled states, over all its element's atoms, and its marks are the means around their 10% and 90% points. Its count includes its share of the bonds, so a formally empty shell has one too.", "Energies are from the Fermi level, and states are counted down to −12 eV, or −17 for Sc 3d. A shell may have gaps between its marks, so its centre is a mean and needn't be a level. Weight in a distant band can pull a mark far out, and the centre too.", "Densities of states are of both spins, and are converged to about 5%, except beside narrow peaks and in dips. Those at the Fermi level are averaged over about 0.1 eV, so beside a steep edge they take in its tail.", "The rest of the states lies in shells that aren't named, such as most elements' outer s, or in no orbital, as between the atoms. Most metals' empty p shells aren't projected on, so their neighbours' counts and shares take in part of that weight.", "The empty d shell of Ca is projected on for the shares, and not for the counts.", "The d shells of Ca and Sc are wide enough to take in part of the neighbours' states, so their weight in the filled states and at the Fermi level can be too high.", "These states are calculated without spin–orbit coupling, which would split Au 5d."], "values": {"filled_shells": {"Sc 3d": {"electrons_per_atom": 1.9, "centre_eV": -2.46, "lower_mark_eV": -5.8, "upper_mark_eV": -0.3}, "Au 5d": {"electrons_per_atom": 9.6, "centre_eV": -5.12, "lower_mark_eV": -5.9, "upper_mark_eV": -4.1}}, "states_at_the_fermi_level_per_eV_per_atom": 0.56, "mean_states_per_eV_per_atom_in_ranges_from_the_fermi_level": {"−1.5 to 0 eV": 0.52, "−0.3 to 0 eV": 0.59, "0 to 0.3 eV": 0.58, "0 to 1.5 eV": 0.96}, "shares_at_the_fermi_level_percent": {"Sc 3d": 53, "Ca 3d": 7, "Au 5d": 7, "the rest": 33}, "states_at_the_fermi_level_per_eV_per_atom_of_its_element": {"Ca 3d": 0.4, "Sc 3d": 0.74, "Au 5d": 0.077}}, "structure": {"cell": {"a": 3.42, "c": 17.208}, "sites": [["Ca", "1a", 0, 0, 0], ["Sc", "2g", 0, 0, 0.2078], ["Sc", "2g", 0, 0, 0.4028], ["Au", "1d", 0.5, 0.5, 0.5], ["Au", "2h", 0.5, 0.5, 0.1204], ["Au", "2h", 0.5, 0.5, 0.3064]], "relaxed_in": "r²SCAN", "starting_structure": "a calculated one from the Alexandria database"}, "ground_state": {"method": "r²SCAN", "program": "our DFT code", "energy_above_hull_meV_per_atom": 8, "magnetic_order": "none"}, "notes_on_the_results": {"notes": ["Within 1.5 eV of the Fermi level the density of states, per eV and atom and averaged over about 0.1 eV, is highest (1.34) at the upper end of that range. Within 1.5 eV of the Fermi level it is lowest (0.21) at the lower end of that range."]}, "run_times": {"this_property": ["Our DFT code, r²SCAN single point with density of states, 2 runs (10 atoms, 300 k-points, 1,444-point k-mesh for the density of states): 17 to 20 s each on 16 vCPUs (AMD EPYC).", "Of these, the runs added for the analysis of the shells (methods run: r²SCAN) used 5.3 vCPU-minutes.", "Of these, the runs added for the analysis of the Fermi level (methods run: r²SCAN) used 4.5 vCPU-minutes.", "A calculation may also rest on runs that weren't added for it."]}}